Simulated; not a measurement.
{"formula": "CrBAsO", "space_group": "Pmc2_1", "property": "relaxed structure and formation energy", "method": {"name": "r²SCAN", "program": "dft", "known_error": "On magnetic metals in our tests, it missed measured formation enthalpies by 0.08 eV per atom and volumes by 2% on average. Its competing phases and elements may have used any of our builds. Put on one zero, their energies agreed within 0.13 meV per atom in nine of ten, but about one magnetic run in fifty ended in another state."}, "notes": ["A learned potential took the relaxation's first steps, and DFT finished it. No distortion of lower symmetry was looked for, except any that an order of spins or orbitals brings, so the crystal may be unstable against one.", "The hull is built from a list of measured and predicted phases of these elements, in the same method. Most of those were relaxed by a learned potential and then loosely by DFT, which in a few left the potential's cell as it was.", "In our tests the cohesive energies of 22 transition metals missed by 0.4 eV per atom on average, and a compound carries its elements' errors in proportion.", "The states at the Fermi level are averaged over about 0.1 eV.", "r²SCAN can give a metal moments that are too large, or that the real one lacks, and can choose the wrong order."], "caution": "Some of these results are doubtful; see the notes after them.", "structure": {"cell": {"a": 2.586, "b": 6.524, "c": 5.717}, "sites": [["Cr", "2a", 0, 0.068, 0], ["B", "2b", 0.5, 0.3359, 0.4033], ["As", "2b", 0.5, 0.3598, 0.7726], ["O", "2a", 0, 0.2268, 0.3341]], "relaxed_in": "r²SCAN", "before_relaxation": {"source": "a calculated one from the Open Quantum Materials Database", "space_group": "Pmc2_1", "cell": {"a": 2.645, "b": 6.642, "c": 6.041}, "sites": [["Cr", "2a", 0, 0.0875, 0], ["B", "2b", 0.5, 0.3436, 0.4103], ["As", "2b", 0.5, 0.3614, 0.7672], ["O", "2a", 0, 0.2426, 0.3484]]}}, "values": {"formation_energy_eV_per_atom": -0.688, "energy_above_hull_meV_per_atom": 591, "cohesive_energy_eV_per_atom": 4.54, "band_gap_eV": 0.0, "states_at_fermi_level_per_eV_per_atom": 0.13, "unenhanced_sommerfeld_coefficient_mJ_per_K2_per_mol_of_atoms": 0.31, "density_g_per_cm3": 5.29, "volume_Å3_per_atom": 12.05, "magnetic_order": "antiferromagnetic", "kind_of_order_is_decided_in_this_method": true, "net_moment_μB_per_formula_unit": 0.0, "dimensions_of_bonding": 3, "is_polar": true, "nearest_neighbours_Å": {"B–O": 1.53, "B–As": 2.12, "Cr–O": 2.14}, "neighbours": {"Cr": "2 O at 2.14 and 2.17 Å (145° apart), 4 Cr (2 at 2.59 and 2 at 2.99 Å) and 2 As at 2.64 Å [2 more As at 3.45 Å]", "B": "2 O at 1.53 Å (116° apart) and 2 As at 2.12 Å", "As": "2 B at 2.12 Å (115° apart), 2 As at 2.59 Å and 2 Cr at 2.64 Å", "O": "2 B at 1.53 Å (116° apart) and 2 Cr at 2.14 and 2.17 Å"}, "lowest_mixture_of_other_formulas": [{"formula": "CrAs", "space_group": "P6_3/mmc", "share_of_atoms": 0.476, "formation_energy_eV_per_atom": -0.404, "structure_is_from": "the Materials Project"}, {"formula": "B2O3", "space_group": "P3_121", "share_of_atoms": 0.417, "formation_energy_eV_per_atom": -2.544, "structure_is_from": "the Materials Project"}, {"formula": "B6As", "space_group": "R-3m", "share_of_atoms": 0.083, "formation_energy_eV_per_atom": -0.21, "structure_is_from": "the Materials Project"}, {"formula": "CrB", "space_group": "I4_1/amd", "share_of_atoms": 0.024, "formation_energy_eV_per_atom": -0.424, "structure_is_from": "the Materials Project"}], "energy_above_that_mixture_meV_per_atom": 591}, "notes_on_the_results": {"notes": ["Through its 2 As and 2 O, Cr shares corners with 4 Cr (Cr–As/O–Cr 59 to 88°) and 8 B. Through its 2 As and 2 O, B shares corners with 8 Cr and 4 B (B–O/As–B 115 to 116°).", "The formation energy is relative to antiferromagnetic bcc Cr, α-rhombohedral B, black As (not its usual form) and O₂ molecules.", "Another structure of this formula, one from OQMD in space group Pmc2_1 too but with its atoms arranged differently, lies 97 meV per atom below the crystal. That structure has a formation energy of −0.786 eV per atom and 13.2 Å³ per atom, and is listed with 8 atoms in its primitive cell. On its own mesh of k-points, that structure's gap is zero in r²SCAN (a full calculation may find another magnetic order, and a gap that differs by about 1 eV).", "It has no gap, as the valence and conduction bands overlap, by at least 0.27 eV.", "Its bands, in r²SCAN, touch or overlap only slightly, and that functional can close a real gap."]}, "run_times": {"relaxation_and_ground_state": ["The learned potential PET-OMat, first guess at the structure, which DFT may not use (8 atoms): 13 s on 4 vCPUs (AMD EPYC).", "r²SCAN single point, 11 runs (8 atoms): from 16 s (440 k-points, light settings) to 42 s (640 k-points, spin-polarised, light settings) on 4 vCPUs, summing to 5.0 min.", "r²SCAN single point, 25 runs (spin-polarised): from 8 s (16 atoms, 240 k-points, light settings) to 35 s (32 atoms, 160 k-points, light settings) on 16 vCPUs, summing to 5.9 min.", "r²SCAN relaxation, 7 runs (spin-polarised): from 13 s (8 atoms, 400 k-points, 6 steps) to 38 s (16 atoms, 480 k-points, 4 steps) on 16 vCPUs (AMD EPYC), summing to 2.7 min.", "r²SCAN single point with band energies, 3 runs (16 atoms, 480 k-points, spin-polarised): from 21 s (bands at 17 k-points) to 67 s (bands at 620 k-points) on 16 vCPUs (AMD EPYC), summing to 2.2 min.", "Together these used 3.2 vCPU-hours."]}}